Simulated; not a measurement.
{"formula": "NiPd2Cu", "space_group": "P4/mmm", "property": "optical response and colour of a metal", "method": {"name": "r²SCAN", "program": "dft", "known_error": "In our tests on 21 metals, its reflectance near 633 nm missed the measured one by 4 percentage points in the median, but by 19 to 28 in copper, TiN and AuAl₂, and in an earlier test by 38 in VN."}, "notes": ["The spectrum is that of independent particles, without local fields or spin–orbit coupling. The free electrons' damping isn't calculated, but taken as 0.1 eV. The transitions between bands are smeared by 0.1 eV, and their lifetimes, which would smooth peaks and dips, are left out.", "A reflectance is a flat surface's at normal incidence, and the colour is that of its mirror reflection in daylight. They and ε are means over polarisations. The film is free-standing and has that mean ε, and the sunlight is AM1.5G. The sphere is far smaller than the wavelength, and a value for a range is a mean over photon energy.", "r²SCAN puts the filled d bands of Cu too high, so any transitions from them begin too low, in a true metal by some tenths of an eV. These are the figures of the magnetic order that is given, and can change much with that order. The plasma energy and colour can be far off if the moments are false.", "The lowest plasmon is taken as the first energy at which ε₁ rises through zero with an ε₂ under 2, or under 5 if that zero is sharp.", "The remaining notes are on the crystal's structure and ground state.", "r²SCAN can give a metal moments that are too large, or that the real one lacks, and can choose the wrong order."], "values": {"unscreened_plasma_energy_of_free_electrons_eV": 6.24, "polarisation_of_plasmon_and_onset": "none, as they are those of the mean ε", "lowest_plasmon_eV": null, "interband_onset_eV": null, "reflectance_percent": {"450 nm": 59, "550 nm": 64, "633 nm": 68, "650 nm": 69}, "permittivity_at_633_nm": {"ε1": -12, "ε2": 18}, "interband_ε2": {"0.5 eV": 64, "0.75 eV": 48, "1 eV": 30, "1.25 eV": 28, "1.5 eV": 27, "2 eV": 17, "3 eV": 11, "5 eV": 5.8}, "plasmonic_quality_−ε1/ε2_at_633_nm": 0.69, "colour_CIELAB": {"L*": 84, "a*": 1, "b*": 5, "C*": 5}, "sunlight_absorbed_by_an_opaque_piece_percent": 30, "daylight_through_a_10_nm_film_percent": 25, "width_of_hyperbolic_range_eV": 0.0, "absorption_of_a_small_sphere_in_water_um2_per_um3": {"400 to 700 nm": 18, "700 to 1350 nm": 3.9}, "mean_interband_ε2_from_800_to_2500_nm": 37}, "structure": {"cell": {"a": 3.885, "c": 3.468}, "sites": [["Ni", "1a", 0, 0, 0], ["Pd", "2e", 0, 0.5, 0.5], ["Cu", "1c", 0.5, 0.5, 0]], "relaxed_in": "r²SCAN", "starting_structure": "a calculated one from the Alexandria database"}, "ground_state": {"method": "r²SCAN", "program": "dft", "energy_above_hull_meV_per_atom": 43, "magnetic_order": "ferromagnetic"}, "notes_on_the_results": {"notes": ["The free electrons' plasma energy is 6.24 eV (6.2 across c and 6.3 along c). The mean ε₁ first rises through zero at 7.62 eV, but with an ε₂ of 2.3 that is too damped to count as a plasmon. With such a loss a zero counts only if its width is under a fifth of its energy, and this one's width is 4.83 eV. The mean ε has no plasmon up to 24 eV.", "The mean ε₂ of the transitions between bands is already over 1 at 0.3 eV, the lowest energy that is looked at, so no onset is given.", "At 633 nm, depending on the polarisation, it reflects 69% across c and 66% along c, a contrast of 3 points.", "The absorption of a small sphere of it in water has no strong, clear peak between 0.5 and 5 eV, but rises to 80 μm² per μm³ by 5 eV. The sphere's plasmon needs ε₁ near −3.5 and a small ε₂.", "From 7.48 eV to 7.69 eV, ε₁ is negative for one polarisation and positive for another. But to count as hyperbolic it has to be larger in size than ε₂ in both, and no such range is 0.05 eV wide. Within that stretch it comes nearest at 7.58 eV, where ε is −0.11 + 2.3i across c and 0.11 + 2.3i along c."]}, "run_times": {"this_property": ["r²SCAN single point with independent-particle optics (4 atoms, 4,056 k-points, 2,028-point k-mesh for the optics, 71 bands, k·p interpolation between the k-points, spin-polarised): 1.8 min on 4 vCPUs (AMD EPYC)."]}}